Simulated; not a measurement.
{"formula": "LaIrAuAl5", "space_group": "Imm2", "property": "plasma frequency and Fermi velocity", "method": {"name": "r²SCAN", "program": "The DFT code and BoltzTraP2 26.3.1", "known_error": "In our tests on 28 metals, its plasma frequencies missed the measured ones by 13% in the median and were mostly too high, most of all in the magnets Fe and FeSn, at 1.7 and 2.6 times the measured."}, "notes": ["BoltzTraP2 interpolated the bands from 244 irreducible k-points. The sums over the Fermi surface are at 300 K, without spin–orbit coupling. The plasma frequency is Drude's, unscreened. All electrons are taken to have one mean free path λ, which isn't calculated. Correlations that make electrons heavier are left out."], "structure": {"cell": {"a": 4.137, "b": 7.321, "c": 9.987}, "sites": [["La", "2a", 0, 0, 0], ["Ir", "2b", 0, 0.5, 0.2397], ["Au", "2b", 0, 0.5, 0.7565], ["Al", "2b", 0, 0.5, 0.0026], ["Al", "4d", 0, 0.1806, 0.6579], ["Al", "4d", 0, 0.1964, 0.3524]], "relaxed_in": "r²SCAN", "starting_structure": "a calculated one from the Open Quantum Materials Database"}, "values": {"plasma_frequency_eV": 4.65, "rms_fermi_velocity_1e5_m_per_s": 7.36, "resistivity_times_mean_free_path_1e-16_ohm_m2": 17.5, "lowest_plasma_frequency_eV": 4.19, "highest_plasma_frequency_eV": 4.87, "resistivity_times_mean_free_path_along_best_axis_1e-16_ohm_m2": 15.1, "resistivity_times_mean_free_path_along_worst_axis_1e-16_ohm_m2": 21.7}, "ground_state": {"method": "r²SCAN", "program": "dft", "energy_above_hull_meV_per_atom": 53, "magnetic_order": "none"}, "notes_on_the_results": {"notes": ["The plasma frequency is 4.87 eV along a, 4.86 along c and 4.19 along b, with a root mean square of 4.65. On their own k-mesh, these sums have 0.29 states per eV and atom at the Fermi level.", "The resistivity times λ is 15.1 × 10⁻¹⁶ Ω m² along a, 17.1 along c and 21.7 along b, with a harmonic mean of 17.5."]}, "run_times": {"this_property": ["r²SCAN single point with band energies (8 atoms, 288 k-points, bands at 98 k-points): 13 s on 4 vCPUs (AMD EPYC).", "r²SCAN single point with band energies, 2 runs (8 atoms, 288 k-points): 14 s (bands at 244 k-points) and 16 s (bands at 320 k-points) on 16 vCPUs (AMD EPYC).", "BoltzTraP2, band interpolation and Boltzmann transport, 2 runs (8 atoms, 5 bands): 7 s (98 irreducible k-points) and 9 s (244 irreducible k-points) on 4 vCPUs (AMD EPYC).", "Together these used 9.9 vCPU-minutes."]}}